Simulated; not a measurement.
{"formula": "Y2ZnS4", "space_group": "Pnma", "property": "lattice thermal conductivity", "of": {"temperature_K": 300}, "method": {"name": "the phonons' Boltzmann equation with three-phonon, four-phonon and isotope scattering, and wave-like tunnelling between branches, on forces from r²SCAN", "program": "The DFT code, phono3py 4.13 and FourPhonon 1.3, with our own scripts for the force constants", "known_error": "In our test of r²SCAN near 300 K on 44 crystals that are bonded in three dimensions, it lay typically 13% above single crystals' measured values and 50% above polycrystals', and one in ten was off by a factor of 2."}, "notes": ["The crystal is taken as perfectly ordered, and any mixing of its elements on one kind of site, as in a solid solution, would usually lower the conductivity, and greatly if their masses differ widely.", "The conductivity is a mean over directions, for the perfect lattice as it is at 0 K, whether or not that survives to this temperature.", "The force constants were fitted to the forces in 50 randomly displaced supercells, with Born charges found by perturbation theory with r²SCAN.", "The strongest bonds set the cubic forces' share, which says little of a loosely held atom.", "The carriers' medians are weighted by the heat that each mode carries, and that of the free path needn't be the product of the other two. These medians follow whichever modes still carry the heat, so more scattering can raise them.", "Branches are counted from the lowest at each wavevector.", "The phonons' mesh has 189 wavevectors, and a listed mode's share of the heat is that of all its equivalent wavevectors together. The modes nearest Γ also stand for the longer waves that the mesh misses, so their shares, and those of the lowest frequencies, depend on the mesh.", "Tunnelling between branches is in the conductivity, and is left out of the shares of the heat and of the medians.", "The grains' walls are taken to scatter every phonon. The values by axis within one grain have the bulk crystal's tunnelling.", "An element's sites are numbered in the order in which the structure lists them.", "Wavevectors q are in the reciprocal axes of the conventional cell.", "The remaining notes are on the crystal's structure and ground state.", "The gap in r²SCAN is typically 20 to 30% too narrow, by our tests."], "caution": "The crystal's structure or ground state is in some doubt; see the notes after the results.", "values": {"conductivity_W_per_m_K": 4.5, "conductivity_by_axis_W_per_m_K": {"a": 3.5, "b": 5.0, "c": 4.9}, "isotopically_pure_conductivity_W_per_m_K": 4.5, "conductivity_in_100_nm_grains_W_per_m_K": 2.4, "conductivity_by_axis_within_one_100_nm_grain_W_per_m_K": {"a": 1.9, "b": 2.7, "c": 2.5}, "frequency_below_which_heat_is_carried_in_100_nm_grains_cm-1": {"50%": 52, "90%": 148}, "percent_of_heat_by_the_lowest_three_branches_in_100_nm_grains": 50, "lattice_thermal_diffusivity_mm2_per_s": 2.8, "isochoric_heat_capacity_MJ_per_m3_K": 1.58, "heat_carriers": {"median_free_path_nm": 100, "median_speed_km_per_s": 2.5, "median_lifetime_ps": 30, "percent_of_heat_capacity_that_carries_half_the_heat": 0.44}, "frequency_below_which_heat_is_carried_cm-1": {"50%": 40, "90%": 104}, "percent_of_heat_by_frequency_cm-1": {"0 to 20": 9, "20 to 40": 42, "40 to 60": 27, "60 to 80": 8, "80 to 100": 4, "100 to 120": 3, "120 to 140": 2, "140 to 160": 1, "over 160": 4}, "percent_of_heat_by_branch": {"1": 24, "2": 28, "3": 16, "4": 4, "5": 8, "6": 1, "7 to 84": 20}, "modes_that_carry_the_most_heat": [{"branch": 3, "at": "q = (0, 0, 1/9)", "equivalent_wavevectors": 2, "frequency_cm-1": 34, "speed_km_per_s": 5.7, "lifetime_ps": 70, "percent_of_heat": 5.3}, {"branch": 3, "at": "q = (0, 1/7, 0)", "equivalent_wavevectors": 2, "frequency_cm-1": 33, "speed_km_per_s": 5.2, "lifetime_ps": 68, "percent_of_heat": 4.6}, {"branch": 2, "at": "q = (0, 1/7, 1/9)", "equivalent_wavevectors": 4, "frequency_cm-1": 25, "speed_km_per_s": 2.8, "lifetime_ps": 120, "percent_of_heat": 4.2}, {"branch": 2, "at": "q = (1/3, 1/7, 1/9)", "equivalent_wavevectors": 8, "frequency_cm-1": 33, "speed_km_per_s": 2.5, "lifetime_ps": 57, "percent_of_heat": 3.4}, {"branch": 5, "at": "q = (1/3, 1/7, 0)", "equivalent_wavevectors": 4, "frequency_cm-1": 52, "speed_km_per_s": 4.5, "lifetime_ps": 27, "percent_of_heat": 3.1}, {"branch": 1, "at": "q = (0, 1/7, 0)", "equivalent_wavevectors": 2, "frequency_cm-1": 17, "speed_km_per_s": 2.7, "lifetime_ps": 160, "percent_of_heat": 2.9}, {"branch": 3, "at": "q = (0, 1/7, 1/9)", "equivalent_wavevectors": 4, "frequency_cm-1": 46, "speed_km_per_s": 5.1, "lifetime_ps": 25, "percent_of_heat": 2.8}, {"branch": 2, "at": "q = (1/3, 0, 1/9)", "equivalent_wavevectors": 4, "frequency_cm-1": 28, "speed_km_per_s": 2.5, "lifetime_ps": 77, "percent_of_heat": 2.8}], "heat_capacity_weighted_anharmonic_linewidth_percent_of_frequency": 1.9, "cubic_forces_at_classical_thermal_displacements_percent_of_harmonic": 20, "four_phonon_percent_of_heat_carrying_phonons_scattering": 7, "tunnelling_percent_of_conductivity": 6}, "structure": {"cell": {"a": 13.518, "b": 7.892, "c": 6.306}, "sites": [["Y", "4a", 0, 0, 0], ["Y", "4c", 0.2336, 0.25, 0.4947], ["Zn", "4c", 0.4081, 0.25, 0.912], ["S", "4c", 0.0687, 0.25, 0.7414], ["S", "4c", 0.4096, 0.25, 0.2738], ["S", "8d", 0.1679, 0.5158, 0.2463]], "relaxed_in": "r²SCAN", "starting_structure": "a calculated one from the Materials Project"}, "ground_state": {"method": "r²SCAN", "program": "dft", "energy_above_hull_meV_per_atom": 17, "magnetic_order": "none"}, "notes_on_the_results": {"notes": ["The conductivity would be 7% higher without four-phonon scattering, and unchanged in the relaxation-time approximation.", "Our own correction for the longest sound waves, which phono3py's mesh samples poorly, gives 18% of the conductivity.", "Tunnelling isn't calculated again for the mean values without four-phonon scattering, with one isotope of each element and in grains, but is held at 0.26 W/(m K).", "By the fitted force constants, the lowest optical mode at Γ is 47 cm⁻¹, with 60% of its kinetic energy on Y (55% on Y1), 30% on S (18% on S1) and 10% on Zn; and the lowest mode of the waves that double the cell, at q = (1/2, 0, 0), is 32 cm⁻¹, moving the atoms mostly along b, with 49% of its kinetic energy on Y (26% on Y1 and 23% on Y2), 33% on S (16% on S3) and 18% on Zn. Under 40 cm⁻¹ the fit can be off by tens of cm⁻¹, and can hide a weak instability.", "A separate calculation of its harmonic spectrum, by frozen waves, found no imaginary mode at its own wavevectors.", "The remaining notes are on the crystal's structure and ground state.", "Learned potentials relaxed some other structures of this formula and put them higher, and DFT didn't calculate them, so one may still be lower."]}, "run_times": {"this_property": ["Drawing of randomly displaced supercells: 2 s on 4 vCPUs (AMD EPYC).", "r²SCAN single point, 54 runs: from 13 s (84 atoms, 3 k-points) to 80 s (140 atoms, 2×2×2 k-mesh) on 16 vCPUs, summing to 25 min.", "r²SCAN DFPT permittivity and Born charges with their ground state (28 atoms, 24 k-points, further k-points of its own for the field's response): 3.4 min on 16 vCPUs (AMD EPYC).", "phono3py and FourPhonon, phonon Boltzmann transport with three-phonon scattering and randomly sampled four-phonon processes, after a fit of force constants to given forces (28 atoms, 189 three-phonon q-points): 8.1 min on 16 vCPUs (Intel Xeon).", "Together these used 9.7 vCPU-hours."]}}